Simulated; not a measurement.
{"formula": "Ca3Ni6Sb4As2", "space_group": "Immm", "property": "Bader charges", "method": {"name": "r²SCAN, with Bader's analysis of the density", "program": "our DFT code", "known_error": "In our tests on over 100 crystals, our DFT code's and VASP's mean charges of an element differed by 0.01 e in the median, and by about 0.3 e at most, in perchlorates, where our DFT code's match a calculation with all the electrons."}, "notes": ["Sites are numbered by element in the order of the structure's list, and are given only where an element's atoms differ by 0.05 e or more.", "A Bader charge is not an oxidation state: in a salt it's usually smaller, and in an alloy it also counts how the atoms share the space.", "Our own script averages the atoms' charges, and gives any maximum of the density on a bond between two like atoms of a non-metal or metalloid to those atoms.", "Electrons between the atoms, as in an electride, count as an atom's unless the density has a maximum there.", "The values leave out spin–orbit coupling."], "values": {"mean_charges_e": {"Ca": 1.42, "Ni": -0.22, "Sb": -0.45, "As": -0.59}, "charges_of_unlike_sites_e": {"Ni1": -0.12, "Ni2": -0.26}, "mean_basin_volumes_Å3": {"Ca": 14.1, "Ni": 14.9, "Sb": 27.4, "As": 20.8}}, "structure": {"cell": {"a": 4.22, "b": 10.468, "c": 12.795}, "sites": [["Ca", "2a", 0, 0, 0], ["Ca", "4i", 0, 0, 0.3391], ["Ni", "4h", 0, 0.2291, 0.5], ["Ni", "8l", 0, 0.2614, 0.1484], ["Sb", "8l", 0, 0.3593, 0.3299], ["As", "4g", 0, 0.3772, 0]], "relaxed_in": "r²SCAN", "starting_structure": "a calculated one, made by putting other elements into a structure from the Materials Project or the Crystallography Open Database and relaxing it with the learned potential PET-OMat"}, "ground_state": {"method": "r²SCAN", "program": "our DFT code", "energy_above_hull_meV_per_atom": 33, "magnetic_order": "none"}, "run_times": {"this_property": ["Our DFT code, r²SCAN single point with Bader charges (15 atoms, 324 k-points): 29 s on 16 vCPUs (AMD EPYC)."]}}